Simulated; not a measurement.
{"formula": "KNiP3O9", "space_group": "R3", "property": "lattice thermal conductivity", "of": {"temperature_K": 300}, "method": {"name": "the phonons' Boltzmann equation with three-phonon, four-phonon and isotope scattering but none by spins, and wave-like tunnelling between branches, on forces from r²SCAN+U", "program": "The DFT code, phono3py 4.13 and FourPhonon 1.3, with our own scripts for the force constants", "known_error": "In our test of r²SCAN near 300 K on 44 crystals that are bonded in three dimensions, it lay typically 13% above single crystals' measured values and 50% above polycrystals', and one in ten was off by a factor of 2. None of those was a metal or a magnet, or held hydrogen."}, "notes": ["The conductivity is a mean over directions, for the perfect lattice as it is at 0 K, whether or not that survives to this temperature.", "The force constants were fitted to the forces in 100 randomly displaced supercells, with Born charges found by perturbation theory with PBEsol+U, on the crystal as relaxed in that, with a U of 6.2 eV on Ni.", "The forces are those of the ferromagnetic state that was calculated, at 0 K. Heat that the spins carry is left out, and so is their scattering of phonons. That scattering would lower the lattice's part, above all where the spins are disordered. In our test at 300 K, MnF₂, MnO and MnTe, and NiO and Fe₂O₃ with a U, came out at 0.7 to 1.4 times their measured conductivities, but Cr₂O₃ at 3.4 times.", "The strongest bonds set the cubic forces' share, which says little of a loosely held atom.", "The carriers' medians are weighted by the heat that each mode carries, and that of the free path needn't be the product of the other two. These medians follow whichever modes still carry the heat, so more scattering can raise them.", "Branches are counted from the lowest at each wavevector.", "The phonons' mesh has 525 wavevectors, and a listed mode's share of the heat is that of all its equivalent wavevectors together. The modes nearest Γ also stand for the longer waves that the mesh misses, so their shares, and those of the lowest frequencies, depend on the mesh.", "Tunnelling between branches is in the conductivity, and is left out of the shares of the heat and of the medians.", "An element's sites are numbered in the order in which the structure lists them.", "The heat capacity and the diffusivity too are the vibrations' alone.", "Wavevectors q are in the reciprocal axes of the conventional cell. After ≡ comes the shortest equivalent one.", "The remaining notes are on the crystal's structure and ground state.", "In our tests on oxides of divalent Mn or Ni, the gap in r²SCAN with a U was mostly too narrow, by up to 1.8 eV.", "r²SCAN+U can choose the wrong magnetic order, or give one to a crystal that really has none."], "caution": "The crystal's structure or ground state is in some doubt; see the notes after the results.", "values": {"conductivity_W_per_m_K": 3.2, "conductivity_by_axis_W_per_m_K": {"a": 2.6, "b": 2.6, "c": 4.4}, "isotopically_pure_conductivity_W_per_m_K": 3.2, "conductivity_in_100_nm_grains_W_per_m_K": 2.5, "conductivity_by_axis_within_one_100_nm_grain_W_per_m_K": {"a": 1.9, "b": 1.9, "c": 3.7}, "frequency_below_which_heat_is_carried_in_100_nm_grains_cm-1": {"50%": 77, "90%": 425}, "percent_of_heat_by_the_lowest_three_branches_in_100_nm_grains": 61, "lattice_thermal_diffusivity_mm2_per_s": 1.7, "isochoric_heat_capacity_MJ_per_m3_K": 1.83, "heat_carriers": {"median_free_path_nm": 16, "median_speed_km_per_s": 3.1, "median_lifetime_ps": 5.2, "percent_of_heat_capacity_that_carries_half_the_heat": 1.2}, "frequency_below_which_heat_is_carried_cm-1": {"50%": 61, "90%": 287}, "percent_of_heat_by_frequency_cm-1": {"0 to 100": 71, "100 to 200": 12, "200 to 300": 8, "300 to 400": 1, "400 to 500": 2, "500 to 600": 3, "over 600": 4}, "percent_of_heat_by_branch": {"1": 25, "2": 24, "3": 21, "4": 2, "5": 4, "6": 2, "7 to 42": 22}, "modes_that_carry_the_most_heat": [{"branch": 3, "at": "q = (1/5, 0, 0)", "equivalent_wavevectors": 6, "frequency_cm-1": 43, "speed_km_per_s": 5.1, "lifetime_ps": 20, "percent_of_heat": 7.4}, {"branch": 1, "at": "q = (1/5, 0, 0)", "equivalent_wavevectors": 6, "frequency_cm-1": 25, "speed_km_per_s": 3.2, "lifetime_ps": 33, "percent_of_heat": 4.7}, {"branch": 2, "at": "q = (1/5, 0, 0)", "equivalent_wavevectors": 6, "frequency_cm-1": 29, "speed_km_per_s": 3.7, "lifetime_ps": 22, "percent_of_heat": 4.3}, {"branch": 2, "at": "q = (1/5, 0, 1/7)", "equivalent_wavevectors": 6, "frequency_cm-1": 38, "speed_km_per_s": 3.5, "lifetime_ps": 24, "percent_of_heat": 3.6}, {"branch": 2, "at": "q = (0, 1/5, 1/7)", "equivalent_wavevectors": 6, "frequency_cm-1": 39, "speed_km_per_s": 3.4, "lifetime_ps": 22, "percent_of_heat": 3.2}, {"branch": 1, "at": "q = (0, 1/5, 1/7)", "equivalent_wavevectors": 6, "frequency_cm-1": 36, "speed_km_per_s": 3.4, "lifetime_ps": 20, "percent_of_heat": 2.7}, {"branch": 3, "at": "q = (1/5, 0, 1/7)", "equivalent_wavevectors": 6, "frequency_cm-1": 58, "speed_km_per_s": 5.4, "lifetime_ps": 6.6, "percent_of_heat": 2.3}, {"branch": 3, "at": "q = (0, 1/5, 1/7)", "equivalent_wavevectors": 6, "frequency_cm-1": 57, "speed_km_per_s": 5.4, "lifetime_ps": 5.9, "percent_of_heat": 2.1}], "heat_capacity_weighted_anharmonic_linewidth_percent_of_frequency": 1.8, "cubic_forces_at_classical_thermal_displacements_percent_of_harmonic": 13, "four_phonon_percent_of_heat_carrying_phonons_scattering": 10, "tunnelling_percent_of_conductivity": 7}, "structure": {"cell": {"a": 10.107, "c": 6.968}, "sites": [["K", "3a", 0, 0, 0], ["Ni", "3a", 0, 0, 0.4922], ["P", "9b", 0.1051, 0.7615, 0.3592], ["O", "9b", 0.0538, 0.7016, 0.5742], ["O", "9b", 0.0778, 0.89, 0.316], ["O", "9b", 0.1881, 0.0732, 0.6671]], "relaxed_in": "r²SCAN+U (U = 2.4 eV on Ni)", "starting_structure": "a measured one from the Crystallography Open Database"}, "ground_state": {"method": "r²SCAN+U", "program": "dft", "energy_above_hull_meV_per_atom": 0, "magnetic_order": "ferromagnetic", "kind_of_order_is_decided_in_this_method": false}, "notes_on_the_results": {"notes": ["The conductivity would be 11% higher without four-phonon scattering, and unchanged in the relaxation-time approximation.", "Our own correction for the longest sound waves, which phono3py's mesh samples poorly, gives 14% of the conductivity.", "The grains' walls are taken to scatter every phonon. The conductivity in grains includes 0.22 W/(m K) of tunnelling, which was calculated again with the walls' scattering added to the modes' widths. The values by axis within one grain include tunnelling.", "Tunnelling isn't calculated again for the mean values without four-phonon scattering and with one isotope of each element, but is held at 0.22 W/(m K).", "By the fitted force constants, the lowest optical mode at Γ is 92 cm⁻¹, moving the atoms mostly perpendicular to c, with 76% of its kinetic energy on K and 15% on O; and the lowest mode of the waves that double the cell, at q = (0, 0, 3/2) ≡ (0, 1, 1/2), is 40 cm⁻¹, moving the atoms mostly perpendicular to c, with 64% of its kinetic energy on O (31% on O2 and 20% on O1) and 32% on P. A mode can be low because its atoms are heavy, so these shares needn't show which atom is held most loosely.", "A separate calculation of its harmonic spectrum, by frozen waves, found no imaginary mode at its own wavevectors.", "The remaining notes are on the crystal's structure and ground state.", "The magnetic order is undecided, since the lowest states are too close to rank with confidence."]}, "run_times": {"this_property": ["Drawing of randomly displaced supercells: 2 s on 4 vCPUs (AMD EPYC).", "r²SCAN+U single point, 92 runs (spin-polarised): from 6 s (56 atoms, 4 k-points) to 27 s (70 atoms, 9 k-points) on 16 vCPUs (AMD EPYC), summing to 22 min.", "r²SCAN+U single point, 12 runs (spin-polarised): from 25 s (56 atoms, 2 k-points) to 30 s (42 atoms, 4 k-points) on 4 vCPUs (AMD EPYC), summing to 5.6 min.", "PBEsol+U single point, 2 runs (14 atoms, spin-polarised): 9 s (54 k-points) and 27 s (6×6×6 k-mesh) on 4 vCPUs (AMD EPYC).", "PBEsol+U relaxation (14 atoms, 54 k-points, spin-polarised, 6 steps): 10 s on 16 vCPUs (AMD EPYC).", "PBEsol+U single point with band energies, 2 runs (14 atoms, 6×6×6 k-mesh, spin-polarised): 13 s (bands at 21 k-points) and 15 s (bands at 45 k-points) on 16 vCPUs (AMD EPYC).", "PBEsol+U DFPT permittivity and Born charges with their ground state (14 atoms, 54 k-points, further k-points of its own for the field's response, spin-polarised): 19 s on 16 vCPUs (AMD EPYC).", "phono3py and FourPhonon, phonon Boltzmann transport with three-phonon scattering and randomly sampled four-phonon processes, after a fit of force constants to given forces (14 atoms, 525 three-phonon q-points): 5.2 min on 16 vCPUs (AMD EPYC).", "Together these used 7.9 vCPU-hours."]}}